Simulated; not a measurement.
{"formula": "Al4C2SeS", "space_group": "I-4", "property": "self-trapping of a carrier as a small polaron", "of": {"carrier": "hole"}, "method": {"name": "r²SCAN supercell at one k-point, searched from several distortions in PBEsol, with the carrier's self-interaction avoided by taking its energy from an orbital of the distorted, neutral cell and its forces from a run with a twentieth of it", "program": "VASP 6.6.1, with our DFT code for the permittivities", "known_error": "In 34 cases in oxides and halides, of which only three were free holes, it agreed with measurement on whether a carrier traps itself."}, "notes": ["A starting distortion around a single atom was calculated for C, Se and S, and for no other element.", "Only a few of the crystal's bonds and sites were distorted, so a trap elsewhere isn't ruled out.", "The remaining notes are on the crystal's structure and ground state.", "The gap in r²SCAN is typically 20 to 30% too narrow, by our tests."], "structure": {"cell": {"a": 5.099, "c": 9.741}, "sites": [["Al", "8g", 0.1685, 0.2448, 0.1273], ["C", "2a", 0, 0, 0], ["C", "2c", 0, 0.5, 0.25], ["Se", "2b", 0, 0, 0.5], ["S", "2d", 0, 0.5, 0.75]], "relaxed_in": "r²SCAN", "starting_structure": "a calculated one from the Open Quantum Materials Database"}, "values": {"trapping_energy_eV": 0.0}, "ground_state": {"method": "r²SCAN", "program": "our DFT code", "energy_above_hull_meV_per_atom": 8, "magnetic_order": "none"}, "notes_on_the_results": {"notes": ["The supercell has 64 atoms, and its images lie 10.2 Å apart. In that cell, at one mean-value k-point, away from Γ, VASP relaxed four starting distortions with PBEsol, in which none bound the hole, and then the likeliest of them with r²SCAN. In r²SCAN, at that k-point, the undistorted cell's highest filled orbital is 52% on C, 21% on Se, 13% on S and 13% on Al, counting only what lies within spheres about the atoms.", "No self-trapped hole was found. From the likeliest starting structure it spread too far to count as localised in both functionals, even when the forces that it exerts on the atoms were artificially increased. So the trapping energy is given as 0. A large polaron, wider than the cell, isn't ruled out."]}, "run_times": {"this_property": ["Our DFT code, r²SCAN single point (8 atoms, 75 k-points): 5 s on 4 vCPUs (AMD EPYC).", "Our DFT code, r²SCAN DFPT Γ-point phonons, permittivity and Born charges with their ground state (8 atoms, 128 k-points, further k-points of its own for the field's response): 23 s on 16 vCPUs (AMD EPYC).", "pydefect, finite-size charge corrections: 2 s on 4 vCPUs (AMD EPYC)."]}}